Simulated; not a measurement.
{"formula": "NaCr2Se4", "space_group": "P2/m", "property": "band gap", "method": {"name": "HSE06, without phonons or spin–orbit coupling", "program": "dft", "known_error": "In our tests HSE06 left no gap in two magnets that are measured to have one of about 1 eV or more."}, "notes": ["The calculation keeps the crystal's symmetry, so it could miss a gap that needs orbitals or charges to order, or atoms to pair.", "The remaining notes are on the crystal's structure and ground state.", "Without a U, r²SCAN can turn an insulating sulfide or selenide with moments into a metal, as r²SCAN did GaV₄S₈ in our tests, though most such metals had no gap in HSE06 either.", "r²SCAN can give a metal moments that are too large, or that the real one lacks, and can choose the wrong order."], "caution": "The crystal's structure or ground state is in some doubt; see the notes after the results.", "values": {"band_gap_eV": 0.0}, "structure": {"cell": {"a": 6.167, "b": 3.608, "c": 7.181, "beta": 90.39}, "sites": [["Na", "1a", 0, 0, 0], ["Cr", "1c", 0, 0, 0.5], ["Cr", "1h", 0.5, 0.5, 0.5], ["Se", "2m", 0.3373, 0, 0.7012], ["Se", "2n", 0.1644, 0.5, 0.2991]], "relaxed_in": "r²SCAN", "starting_structure": "a calculated one from the Alexandria database"}, "ground_state": {"method": "r²SCAN", "program": "dft", "energy_above_hull_meV_per_atom": 16, "band_gap_eV": 0.0, "magnetic_order": "ferromagnetic", "kind_of_order_is_decided_in_this_method": false}, "notes_on_the_results": {"notes": ["Neither spin has a gap at the Fermi level in HSE06.", "The remaining notes are on the crystal's structure and ground state.", "The magnetic order is undecided, since the lowest states are too close to rank with confidence."]}, "run_times": {"this_property": ["HSE06 single point with band energies, 2 runs (7 atoms, 96 k-points, bands at 9 k-points, spin-polarised): 88 to 94 s each on 16 vCPUs (Intel Xeon).", "PBEsol+U single point, 6 runs (7 atoms, 18 k-points, spin-polarised): 7 to 9 s each on 4 vCPUs (Intel Xeon), summing to 45 s.", "PBEsol+U search for the lowest filling of the orbitals (7 atoms, 18 k-points, spin-polarised, light settings): 8 s on 4 vCPUs (Intel Xeon).", "Together these used 52 vCPU-minutes."]}}